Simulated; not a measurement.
{"formula": "YOF", "space_group": "F-43m", "property": "orbital make-up of the electronic states", "method": {"name": "r²SCAN, with Löwdin's projections of the states", "program": "our DFT code", "known_error": "In our tests on 61 crystals, our DFT code and VASP agreed within 0.05 eV on a centre and 1 point on a share nine times in ten, but another choice of orbitals often changes a share by 10 to 60% of itself, and typically moves a centre by 0.1 eV, or by 0.3 for an early metal's d and 0.7 for a metal's p."}, "notes": ["Our DFT code projects the states on free atoms' orbitals, made orthogonal by Löwdin's method, and our own script averages over energy, so counts and shares are approximate.", "A shell's centre is the mean energy of the middle 80% of its filled states, over all its element's atoms, and its marks are the means around their 10% and 90% points. Its count includes its share of the bonds, so a formally empty shell has one too.", "What a shell has below the lowest energy that is counted, as in the 2s bands of N, O and F, is left out, so its count can be short.", "Energies are from the valence-band top, and states are counted down to −12 eV. A shell may have gaps between its marks, so its centre is a mean and needn't be a level. Weight in a distant band can pull a mark far out, and the centre too.", "The shares of the highest filled and the lowest empty state are means over any states that are degenerate with them. Those within 0.3 eV can differ, since a flatter band nearby can outweigh that state.", "The rest of the states lies in shells that aren't named, such as most elements' outer s, or in no orbital, as between the atoms. Most metals' empty p shells aren't projected on, so their neighbours' counts and shares take in part of that weight.", "The d shell of Y is wide enough to take in part of the neighbours' states, so its weight in the filled states can be too high.", "The remaining notes are on the crystal's structure and ground state.", "The gap in r²SCAN is typically 20 to 30% too narrow, by our tests."], "structure": {"cell": {"a": 5.382}, "sites": [["Y", "4a", 0, 0, 0], ["O", "4c", 0.25, 0.25, 0.25], ["F", "4d", 0.75, 0.75, 0.75]], "relaxed_in": "r²SCAN", "starting_structure": "a calculated one from the Materials Project"}, "values": {"filled_shells": {"Y 4d": {"electrons_per_atom": 1.1, "centre_eV": -2.17, "lower_mark_eV": -4.6, "upper_mark_eV": -0.2}, "O 2p": {"electrons_per_atom": 5.0, "centre_eV": -0.39, "lower_mark_eV": -1.3, "upper_mark_eV": -0.1}, "F 2p": {"electrons_per_atom": 5.5, "centre_eV": -4.27, "lower_mark_eV": -4.6, "upper_mark_eV": -2.8}}, "shares_within_0.3_eV_of_the_valence_band_top_percent": {"O 2p": 82, "F 2p": 8, "Y 4d": 7, "the rest": 3}, "shares_within_0.3_eV_of_the_conduction_band_bottom_percent": {"Y 4d": 77, "O 2p": 14, "F 2p": 5, "the rest": 4}, "shares_of_the_highest_filled_state_percent": {"O 2p": 87, "F 2p": 7, "Y 4d": 2, "the rest": 4}, "shares_of_the_lowest_empty_state_percent": {"Y 4d": 73, "O 2p": 18, "F 2p": 4, "the rest": 6}}, "ground_state": {"method": "r²SCAN", "program": "our DFT code", "energy_above_hull_meV_per_atom": 47, "magnetic_order": "none"}, "notes_on_the_results": {"notes": ["The remaining notes are on the crystal's structure and ground state.", "The crystal lies 47 meV per atom above another structure of this formula, a measured one (COD 2106385) in space group R-3m."]}, "run_times": {"this_property": ["Our DFT code, r²SCAN single point with density of states (3 atoms, 8×8×8 k-mesh, 18×18×18 k-mesh for the density of states): 6 s on 4 vCPUs (AMD EPYC)."]}}